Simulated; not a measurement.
{"formula": "C7H9FO2", "space_group": "C2/c", "property": "refractive index and optical absorption", "method": {"name": "r²SCAN+rVV10 by independent particles, moved to HSE06's gap, without excitons, local fields, phonons or spin–orbit coupling", "program": "dft", "known_error": "In our tests on three crystals of molecules or rare-gas atoms the refractive index was 6 to 9% too high, partly because their relaxed cells are denser than the measured ones."}, "notes": ["Local fields, which are strong in a molecule or a molecular ion, would lower the index most along its bonds, and can halve the birefringence, though they hardly changed a carbonate's.", "The onsets rest on HSE06's gap, which is too narrow in such crystals, and leave out excitons, which lower a real edge and so take back much of that error, or reverse it. In our two tests, that gap lay 0.3 and 0.4 eV above the measured edge of absorption.", "Coordinates of k are in the reciprocal axes of the conventional cell.", "The remaining notes are on the crystal's structure and ground state.", "In a crystal of molecules, the gap in r²SCAN+rVV10 was typically 35 to 45% narrower than by G₀W₀ in our tests."], "structure": {"cell": {"a": 8.381, "b": 7.9, "c": 20.046, "beta": 90.77}, "sites": [["C", "8f", 0.0731, 0.1755, 0.3436], ["C", "8f", 0.0754, 0.2217, 0.5286], ["C", "8f", 0.0856, 0.1368, 0.135], ["C", "8f", 0.1595, 0.0627, 0.3093], ["C", "8f", 0.1588, 0.3069, 0.9173], ["C", "8f", 0.1806, 0.2442, 0.1016], ["C", "8f", 0.1776, 0.409, 0.7153], ["H", "8f", 0.0753, 0.3318, 0.4957], ["H", "8f", 0.1098, 0.0609, 0.7973], ["H", "8f", 0.1212, 0.2996, 0.3556], ["H", "8f", 0.0932, 0.4992, 0.693], ["H", "8f", 0.1156, 0.1095, 0.5023], ["H", "8f", 0.1318, 0.0117, 0.1469], ["H", "8f", 0.1507, 0.2463, 0.5722], ["H", "8f", 0.1407, 0.3699, 0.0873], ["H", "8f", 0.1732, 0.4216, 0.7698], ["O", "8f", 0.0845, 0.1835, 0.9509], ["O", "8f", 0.0958, 0.443, 0.9047], ["F", "8f", 0.1226, 0.2465, 0.6992]], "relaxed_in": "r²SCAN+rVV10", "starting_structure": "a measured one from the Crystallography Open Database"}, "values": {"refractive_index_at_long_wavelengths": 1.74, "electronic_permittivity": 3.08, "refractive_index_at_589_nm": 1.82, "refractive_index_at_589_nm_by_polarisation": {"at 29° from c": 1.52, "along b": 1.73, "at 29° from a": 2.2}, "birefringence_at_long_wavelengths": 0.53, "birefringence_at_589_nm": 0.685, "abbe_number": 12, "onset_of_direct_absorption_at_1_per_μm_eV": 3.57, "onset_above_band_gap_eV": 0.0, "onset_of_direct_absorption_at_10_per_μm_eV": 3.59, "direct_absorption_at_589_nm_per_μm": 0, "efficiency_of_an_ideal_solar_cell_0.5_μm_thick_by_direct_absorption_percent": 1.0}, "ground_state": {"method": "r²SCAN+rVV10", "program": "dft", "energy_above_hull_meV_per_atom": 242, "magnetic_order": "none"}, "notes_on_the_results": {"notes": ["Every transition is moved up by 0.77 eV, which makes the least direct gap 3.57 eV, as in HSE06. That is also its band gap.", "The transition across r²SCAN+rVV10's least direct gap, at the zone-boundary point k = (0.5, 0.5, −0.5), is allowed: its Kane energy 2|p|²/m is 1.97 eV, as a mean over polarisations.", "Some polarisation reaches 1 per μm at 3.57 eV, and at 4.05 eV all of them do, a spread of 0.48 eV. The first polarisation lies at 26° from a and the last at 28° from c, 89° apart.", "Up to 11 eV, the mean ε₂, smoothed by 0.1 eV, has peaks of 5.5 at 4.0 eV, 0.58 at 5.8 eV, 0.55 at 6.7 eV and 1.0 at 8.1 eV.", "The mean indices, the absorption, its onsets and the efficiency are from n and k averaged over the three principal polarisations, whose permittivities are the eigenvalues of the complex tensor. The electronic permittivity is the mean of those eigenvalues in the static limit, and so needn't be the mean index squared.", "At photon energies where a polarisation has a negative ε₁ and an ε₂ under 0.05, it reflects light and hardly absorbs it, so its k counts as zero in the absorption, the onsets and the efficiency.", "The remaining notes are on the crystal's structure and ground state.", "Its volume ends 8% smaller than in the measured structure from which it began. The calculation leaves out thermal and zero-point expansion."]}, "run_times": {"this_property": ["HSE06 single point with band energies (76 atoms, 16 k-points, bands at 3 k-points): 42 s on 32 vCPUs (Intel Xeon).", "r²SCAN+rVV10 single point with independent-particle optics (76 atoms, 32 k-points, 16-point k-mesh for the optics, 282 bands, k·p interpolation between the k-points): 22 s on 16 vCPUs (AMD EPYC).", "r²SCAN+rVV10 single point with independent-particle optics (76 atoms, 32 k-points, 1 k-point for the optics, 103 empty bands): 18 s on 16 vCPUs (AMD EPYC).", "Together these used 33 vCPU-minutes."]}}